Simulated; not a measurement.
{"material": "Ru(0001) on CdF₂(110) (fluorite structure)", "family": "metal films on oxides and halides", "design": {"metal": "Ru(0001)", "substrate": "CdF2(110)"}, "interface": "Ru(0001) on CdF₂(110) (fluorite structure)", "metal_structure": "hcp", "model": "A clean film on a clean face, at 0 K. It is strained to a common cell with at least six of its atoms to a layer, and never to a smaller one or a multiple of that, even where the two lattices match, so it usually meets the face at many different sites. The work of adhesion is the work to part them, or twice the metal's surface energy if that is less. The contact angle follows from it by the Young–Dupré equation.", "method": "r²SCAN+rVV10 with PAW at 450 eV, in the DFT code. The learned potential PET-MAD searched for the face's reconstruction and the film's placing, and DFT relaxed the lowest that it found, with the ceramic's lower half held and the film's outer layers rigid. There is no dipole correction. Each material's crystal and surface energy, and an insulator's band edges, were calculated once beforehand, and aren't among this design's timed runs.", "check_against_measurements": {"summary": "The work of adhesion was compared with published wetting, mostly read at second hand (Harding 1970, Ogino 1973, Li 1992, Gladkikh 2015, and others). Nearly all is of liquid drops, whose works were divided by 0.78, the median ratio of the liquids' measured tensions to the calculated surface energies. On 46 pairs, changes were 0.73 J/m² off, against 0.84 for predicting none, but changes of substrate alone were no better than predicting none, and Fe, Co and Ni on silica came out about 1 J/m² too low. So the least change is supported only for a change of metal. A single contact angle, fitted to all pairs, does better, at 0.60. Pairs that reacted in the laboratory were left out, though some are allowed here, such as Ti on MgO. The angle was not scored, and the height and the barrier are unchecked. Three pairs that were found later, on Y₂O₃ and BaTiO₃, were missed by 0.4 to 0.6 J/m², and leave those figures nearly as they are. Only 16 of the listed crystals were compared, so the rest are unchecked, as are films of Sb, Bi and compounds.", "properties": {"work of adhesion": {"bar": "missed, with an error in a change of 0.73 J/m² where at most 0.45 was allowed, and 73% of signs right where 80% were needed", "least_change_taken_as_resolved": "0.8 J/m²"}}, "failed": {"a work of adhesion's change between two substrates": "an error in a change of 0.68 J/m², against a bar of 0.45 and 0.60 for predicting no change"}}, "warnings": ["A barrier below about 1 eV may be no barrier at all, since r²SCAN's Fermi level stops near its own conduction edge, which lies up to 0.8 eV below HSE06's."], "work_of_adhesion_J_per_m2": 1.34, "work_to_part_J_per_m2": 1.34, "work_to_part_before_sides_relax_J_per_m2": 1.74, "work_to_part_by_PET_MAD_J_per_m2": 0.93, "given_back_as_sides_relax_J_per_m2": {"film": 0.06, "ceramic": 0.34}, "contact_angle_degrees": 126, "metal_surface_energy_J_per_m2": 3.24, "ceramic_surface_energy_mean_of_both_faces_J_per_m2": 0.84, "first_layer_above_highest_ceramic_atom_angstrom": 2.17, "first_layer_to_nearest_ceramic_atom": {"Ru–F": {"least_angstrom": 2.14, "mean_angstrom": 2.71, "film_atoms": 16, "film_atoms_near_the_least": 8, "near_means_within_angstrom": 0.35}, "Ru–Cd": {"least_angstrom": 2.64, "mean_angstrom": 3.12, "film_atoms": 16, "film_atoms_near_the_least": 5, "near_means_within_angstrom": 0.35}}, "in_the_top_angstrom_of_a_cell_of_the_bare_face": "2 F and 1 Cd", "area_angstrom2": 101.7, "film_principal_strains": [0.0155, -0.005], "angle_as_laid_between_film_shortest_in_plane_bond_and_face_shortest_repeat_degrees": 29.5, "k_mesh": [5, 2, 1], "electron_barrier_with_HSE06_edges_eV": 0.75, "ceramic_HSE06_gap_on_its_mesh_eV": 5.28, "barrier_range_over_the_middle_atoms_eV": 0.39, "barrier_definition": "The bulk's HSE06 conduction edge, lined up on the electrostatic potential at the slab's middle atoms, less the slab's r²SCAN+rVV10 Fermi level. The range is the span of those atoms' line-ups. That span is between single sites of a thin, relaxed slab, and isn't the mean's error. In 173 test designs the innermost atoms alone moved the mean by at most about 0.25 eV.", "bulk_HSE06_and_r2SCAN_edges_seconds_on_16_CPUs": 9, "crystals": ["CdF₂ is indexed in Fm-3m, with a = 5.364 Å, as DFT relaxed it. It started from the Crystallography Open Database's entry 9009006, which PET-MAD relaxed first."], "structure_relaxed_by_PET_MAD": {"cell_angstrom": [[0.0, 5.364, 0.0], [-18.966, 0.0, 0.0], [0.0, 0.0, 27.418]], "elements": ["F", "F", "F", "F", "F", "F", "F", "F", "F", "F", "Cd", "Cd", "Cd", "Cd", "Cd", "F", "F", "F", "F", "F", "F", "F", "F", "F", "F", "Cd", "Cd", "Cd", "Cd", "Cd", "F", "F", "F", "F", "F", "F", "F", "F", "F", "F", "Cd", "Cd", "Cd", "Cd", "Cd", "F", "F", "F", "F", "F", "F", "F", "F", "F", "F", "Cd", "Cd", "Cd", "Cd", "Cd", "F", "F", "F", "F", "F", "F", "F", "F", "F", "F", "Cd", "Cd", "Cd", "Cd", "Cd", "Ru", "Ru", "Ru", "Ru", "Ru", "Ru", "Ru", "Ru", "Ru", "Ru", "Ru", "Ru", "Ru", "Ru", "Ru", "Ru", "Ru", "Ru", "Ru", "Ru", "Ru", "Ru", "Ru", "Ru", "Ru", "Ru", "Ru", "Ru", "Ru", "Ru", "Ru", "Ru", "Ru", "Ru", "Ru", "Ru", "Ru", "Ru", "Ru", "Ru", "Ru", "Ru", "Ru", "Ru", "Ru", "Ru", "Ru", "Ru", "Ru", "Ru", "Ru", "Ru", "Ru", "Ru", "Ru", "Ru", "Ru", "Ru", "Ru", "Ru", "Ru", "Ru", "Ru", "Ru"], "positions_angstrom": [[-13.277, 4.088, 5.5], [-9.483, 4.088, 5.5], [-5.69, 4.088, 5.5], [-1.897, 4.088, 5.5], [-17.07, 4.088, 5.5], [-13.277, 1.272, 5.5], [-9.484, 1.272, 5.5], [-5.691, 1.272, 5.5], [-1.898, 1.272, 5.5], [-17.07, 1.272, 5.5], [-15.174, 5.362, 5.67], [-11.38, 5.362, 5.67], [-7.587, 5.362, 5.67], [-3.794, 5.362, 5.67], [-0.001, 5.362, 5.67], [-15.173, 1.361, 7.457], [-11.38, 1.361, 7.457], [-7.587, 1.361, 7.457], [-3.794, 1.361, 7.457], [-0.0, 1.361, 7.457], [-15.173, 4.0, 7.458], [-11.38, 4.0, 7.458], [-7.587, 4.0, 7.458], [-3.794, 4.0, 7.458], [-0.0, 4.0, 7.458], [-13.277, 2.681, 7.365], [-9.483, 2.681, 7.365], [-5.69, 2.681, 7.365], [-1.897, 2.681, 7.365], [-17.07, 2.681, 7.365], [-13.276, 4.023, 9.329], [-9.483, 4.023, 9.329], [-5.69, 4.023, 9.329], [-1.897, 4.023, 9.329], [-17.07, 4.023, 9.329], [-13.276, 1.341, 9.329], [-9.483, 1.341, 9.329], [-5.69, 1.341, 9.329], [-1.897, 1.341, 9.329], [-17.07, 1.341, 9.329], [-15.173, 0.0, 9.329], [-11.38, 0.0, 9.329], [-7.586, 0.0, 9.329], [-3.793, 0.0, 9.329], [0.0, 0.0, 9.329], [-15.118, 1.38, 11.214], [-11.379, 1.448, 11.282], [-7.642, 1.381, 11.208], [-3.746, 1.276, 11.266], [-0.061, 1.271, 11.268], [-15.155, 4.054, 11.244], [-11.381, 4.107, 11.322], [-7.605, 4.053, 11.252], [-3.84, 3.942, 11.304], [0.051, 3.93, 11.326], [-13.282, 2.745, 11.186], [-9.48, 2.747, 11.187], [-5.721, 2.652, 11.197], [-1.901, 2.633, 11.202], [-17.037, 2.639, 11.205], [-13.277, 4.28, 13.31], [-9.478, 4.319, 13.308], [-6.0, 3.783, 13.372], [-1.934, 3.684, 13.307], [-16.659, 3.677, 13.398], [-13.417, 1.697, 13.299], [-9.332, 1.731, 13.309], [-5.697, 1.23, 13.045], [-1.912, 1.077, 13.302], [-17.073, 1.154, 13.03], [-15.154, 5.436, 13.046], [-11.387, 5.562, 13.086], [-7.596, 5.452, 13.043], [-3.854, 5.264, 13.082], [0.018, 5.259, 13.091], [-32.696, 7.352, 15.496], [-32.676, 4.656, 15.51], [-30.358, 6.073, 15.687], [-28.02, 7.351, 15.503], [-30.366, 3.372, 15.626], [-28.044, 4.663, 15.514], [-25.542, 6.125, 15.578], [-23.262, 7.403, 15.615], [-25.543, 3.428, 15.517], [-23.252, 4.726, 15.676], [-20.876, 6.142, 15.514], [-18.504, 7.414, 15.608], [-20.876, 3.448, 15.504], [-18.498, 4.73, 15.67], [-35.186, 6.111, 15.582], [-35.176, 3.428, 15.526], [-33.532, 6.055, 17.566], [-33.538, 3.367, 17.561], [-31.186, 4.718, 17.665], [-28.747, 6.051, 17.626], [-31.203, 7.424, 17.664], [-28.773, 3.359, 17.618], [-26.425, 4.732, 17.571], [-24.051, 6.076, 17.689], [-26.427, 7.431, 17.576], [-24.075, 3.371, 17.674], [-21.649, 4.751, 17.612], [-19.334, 6.082, 17.638], [-21.667, 7.439, 17.601], [-19.342, 3.377, 17.644], [-35.872, 4.737, 17.658], [-35.897, 7.441, 17.648], [-32.736, 7.412, 19.791], [-32.736, 4.73, 19.791], [-30.366, 6.071, 19.791], [-27.995, 7.412, 19.791], [-30.366, 3.389, 19.791], [-27.995, 4.73, 19.791], [-25.624, 6.071, 19.791], [-23.253, 7.412, 19.791], [-25.624, 3.389, 19.791], [-23.253, 4.73, 19.791], [-20.882, 6.071, 19.791], [-18.512, 7.412, 19.791], [-20.882, 3.389, 19.791], [-18.512, 4.73, 19.791], [-35.107, 6.071, 19.791], [-35.107, 3.389, 19.791], [-33.526, 6.071, 21.918], [-33.526, 3.389, 21.918], [-31.156, 4.73, 21.918], [-28.785, 6.071, 21.918], [-31.156, 7.412, 21.918], [-28.785, 3.389, 21.918], [-26.414, 4.73, 21.918], [-24.043, 6.071, 21.918], [-26.414, 7.412, 21.918], [-24.043, 3.389, 21.918], [-21.673, 4.73, 21.918], [-19.302, 6.071, 21.918], [-21.673, 7.412, 21.918], [-19.302, 3.389, 21.918], [-35.897, 4.73, 21.918], [-35.897, 7.412, 21.918]]}, "structure_relaxed_by_DFT": {"cell_angstrom": [[0.0, 5.364, 0.0], [-18.966, 0.0, 0.0], [0.0, 0.0, 27.418]], "elements": ["F", "F", "F", "F", "F", "F", "F", "F", "F", "F", "Cd", "Cd", "Cd", "Cd", "Cd", "F", "F", "F", "F", "F", "F", "F", "F", "F", "F", "Cd", "Cd", "Cd", "Cd", "Cd", "F", "F", "F", "F", "F", "F", "F", "F", "F", "F", "Cd", "Cd", "Cd", "Cd", "Cd", "F", "F", "F", "F", "F", "F", "F", "F", "F", "F", "Cd", "Cd", "Cd", "Cd", "Cd", "F", "F", "F", "F", "F", "F", "F", "F", "F", "F", "Cd", "Cd", "Cd", "Cd", "Cd", "Ru", "Ru", "Ru", "Ru", "Ru", "Ru", "Ru", "Ru", "Ru", "Ru", "Ru", "Ru", "Ru", "Ru", "Ru", "Ru", "Ru", "Ru", "Ru", "Ru", "Ru", "Ru", "Ru", "Ru", "Ru", "Ru", "Ru", "Ru", "Ru", "Ru", "Ru", "Ru", "Ru", "Ru", "Ru", "Ru", "Ru", "Ru", "Ru", "Ru", "Ru", "Ru", "Ru", "Ru", "Ru", "Ru", "Ru", "Ru", "Ru", "Ru", "Ru", "Ru", "Ru", "Ru", "Ru", "Ru", "Ru", "Ru", "Ru", "Ru", "Ru", "Ru", "Ru", "Ru"], "positions_angstrom": [[-13.277, 4.088, 5.5], [-9.483, 4.088, 5.5], [-5.69, 4.088, 5.5], [-1.897, 4.088, 5.5], [-17.07, 4.088, 5.5], [-13.277, 1.272, 5.5], [-9.484, 1.272, 5.5], [-5.691, 1.272, 5.5], [-1.898, 1.272, 5.5], [-17.07, 1.272, 5.5], [-15.174, 5.362, 5.67], [-11.38, 5.362, 5.67], [-7.587, 5.362, 5.67], [-3.794, 5.362, 5.67], [-0.001, 5.362, 5.67], [-15.173, 1.361, 7.457], [-11.38, 1.361, 7.457], [-7.587, 1.361, 7.457], [-3.794, 1.361, 7.457], [-0.0, 1.361, 7.457], [-15.173, 4.0, 7.458], [-11.38, 4.0, 7.458], [-7.587, 4.0, 7.458], [-3.794, 4.0, 7.458], [-0.0, 4.0, 7.458], [-13.277, 2.681, 7.365], [-9.483, 2.681, 7.365], [-5.69, 2.681, 7.365], [-1.897, 2.681, 7.365], [-17.07, 2.681, 7.365], [-13.276, 4.023, 9.329], [-9.483, 4.023, 9.329], [-5.69, 4.023, 9.329], [-1.897, 4.023, 9.329], [-17.07, 4.023, 9.329], [-13.276, 1.341, 9.329], [-9.483, 1.341, 9.329], [-5.69, 1.341, 9.329], [-1.897, 1.341, 9.329], [-17.07, 1.341, 9.329], [-15.173, 0.0, 9.329], [-11.38, 0.0, 9.329], [-7.586, 0.0, 9.329], [-3.793, 0.0, 9.329], [0.0, 0.0, 9.329], [-15.086, 1.397, 11.166], [-11.378, 1.445, 11.273], [-7.67, 1.397, 11.167], [-3.726, 1.298, 11.211], [-0.074, 1.295, 11.21], [-15.18, 4.074, 11.191], [-11.378, 4.115, 11.265], [-7.581, 4.072, 11.19], [-3.86, 3.969, 11.279], [0.07, 3.961, 11.288], [-13.282, 2.772, 11.269], [-9.478, 2.773, 11.269], [-5.726, 2.651, 11.242], [-1.898, 2.634, 11.261], [-17.03, 2.647, 11.242], [-13.294, 4.219, 13.195], [-9.456, 4.235, 13.192], [-6.264, 3.567, 13.374], [-1.913, 3.736, 13.247], [-16.444, 3.517, 13.395], [-13.468, 1.669, 13.297], [-9.285, 1.681, 13.304], [-5.679, 1.098, 12.876], [-1.898, 1.159, 13.223], [-17.08, 1.056, 12.85], [-15.146, 5.434, 13.027], [-11.379, 5.517, 13.08], [-7.603, 5.438, 13.022], [-3.789, 5.282, 13.081], [-0.016, 5.279, 13.084], [-32.697, 7.322, 15.505], [-32.683, 4.637, 15.524], [-30.353, 6.026, 15.665], [-28.005, 7.319, 15.508], [-30.366, 3.346, 15.597], [-28.036, 4.651, 15.521], [-25.564, 6.059, 15.58], [-23.264, 7.353, 15.586], [-25.554, 3.369, 15.512], [-23.244, 4.69, 15.643], [-20.87, 6.077, 15.522], [-18.5, 7.356, 15.582], [-20.867, 3.399, 15.511], [-18.501, 4.686, 15.642], [-35.162, 6.04, 15.58], [-35.148, 3.366, 15.518], [-33.527, 6.018, 17.56], [-33.535, 3.328, 17.56], [-31.161, 4.688, 17.631], [-28.764, 6.021, 17.595], [-31.178, 7.374, 17.632], [-28.779, 3.325, 17.587], [-26.414, 4.692, 17.567], [-24.04, 6.025, 17.643], [-26.418, 7.385, 17.575], [-24.057, 3.341, 17.63], [-21.659, 4.699, 17.587], [-19.306, 6.028, 17.614], [-21.673, 7.391, 17.578], [-19.317, 3.339, 17.626], [-35.885, 4.687, 17.618], [-35.897, 7.384, 17.61], [-32.729, 7.371, 19.722], [-32.729, 4.689, 19.722], [-30.359, 6.03, 19.722], [-27.988, 7.371, 19.722], [-30.359, 3.348, 19.722], [-27.988, 4.689, 19.722], [-25.617, 6.03, 19.722], [-23.246, 7.371, 19.722], [-25.617, 3.348, 19.722], [-23.246, 4.689, 19.722], [-20.876, 6.03, 19.722], [-18.505, 7.371, 19.722], [-20.876, 3.348, 19.722], [-18.505, 4.689, 19.722], [-35.1, 6.03, 19.722], [-35.1, 3.348, 19.722], [-33.52, 6.03, 21.85], [-33.52, 3.348, 21.85], [-31.149, 4.689, 21.85], [-28.778, 6.03, 21.85], [-31.149, 7.371, 21.85], [-28.778, 3.348, 21.85], [-26.407, 4.689, 21.85], [-24.037, 6.03, 21.85], [-26.407, 7.371, 21.85], [-24.037, 3.348, 21.85], [-21.666, 4.689, 21.85], [-19.295, 6.03, 21.85], [-21.666, 7.371, 21.85], [-19.295, 3.348, 21.85], [-35.89, 4.689, 21.85], [-35.89, 7.371, 21.85]]}, "notes_on_the_results": {"warnings": ["The ceramic's top, from which the height is taken, is at its highest F, and 0.24 Å above the bare face's. Of the atoms in its outer 1 Å, 4 of 10 F have risen by 0.14 to 0.24 Å and 2 of 10 F have sunk by 0.28 to 0.31 Å. The rest have kept their heights within 0.1 Å."]}, "run_times": ["search of a film's placings with PET-MAD (139 atoms): 130 s on 16 vCPUs (AMD EPYC).", "r²SCAN+rVV10 relaxation of a slab, 5 runs (64 to 139 atoms): 79 to 718 s each on 16 vCPUs (AMD EPYC, Intel Xeon).", "r²SCAN+rVV10 levels of a slab (139 atoms): 145 s on 16 vCPUs (AMD EPYC)."]}